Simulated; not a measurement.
{"title": "A matched pair for the selective deposition of HfO₂: Hf(MeCp)₂Me(OMe), with no inhibitor, on TiN(100) and on SiO₂", "precursor": "Hf(MeCp)₂Me(OMe) [methoxo(methyl)bis(methylcyclopentadienyl)hafnium]", "series": ["Selective deposition: Hf(MeCp)₂Me(OMe) [methoxo(methyl)bis(methylcyclopentadienyl)hafnium], with no inhibitor, on two surfaces. The first is each member in turn, and the second is amorphous SiO₂ with 4.1 OH per nm²", "Selective deposition: each precursor, with no inhibitor, on two surfaces. The first is bare TiN(100), and the second is amorphous SiO₂ with 4.1 OH per nm²"], "method": "Plane-wave PAW DFT, on periodic slabs. Learned potentials quenched any glass and proposed the poses and paths, and r²SCAN+rVV10 refined the lowest, so it gives the structures, bond lengths and charges. The other functionals' energies are single points on those structures, with hybrids only where the slab has a gap. A lower pose or path may exist, and only a few sorts of first reaction were searched.", "known_errors": "Such calculations failed our test of whether they predict a measured selectivity. A kinetic rule, which we fixed beforehand, turned their energies into a call of growth on one surface, on the other, or with no selectivity. It was right for 22 of 50 published cases (44%), where always saying “no selectivity” is right for 25. Of the 25 selective cases it got 6 and had 3 backwards, and it called 9 of the other 25 selective. Where all the functionals agreed it was right for 19 of 38. On 24 further cases it got 11, as does that same guess. This tests the slabs, the energies and that rule together, and says nothing of any one energy's accuracy. The simpler comparisons of rates that are given here weren't tested themselves, and neither they nor the methods' agreement should be read as a forecast of whether or where a film grows. Each surface is one small, ideal patch, which is taken to stay as it is. A rate is that of the most reactive site that was found, however scarce, so a face with few such sites can seem as reactive as one with many. Steps, grain boundaries, dirt, later reactions, the precursor's decomposition in the gas and the growth of nuclei are left out, so a ratio of first steps' rates isn't a film's selectivity. This method's transition states missed our check against measurements: r²SCAN+rVV10 put 18 of 19, mostly of small molecules on silicon and metals, lower against the gas than experiments do, and was off by 0.38 eV on average (76% of their mean size, or 3.7 decades in a rate at 250 °C), and rev-vdW-DF2 by 0.30 eV (59%). A second check judged r²SCAN+rVV10's mean errors by pass marks that we fixed beforehand. Its measurements are mostly of small molecules, and its desorptions mostly of weakly bound ones, near 200 K. The 55 free-energy barriers to desorption from metals were 22% off, mostly too high, which passes, but is no better than guessing one value for all (rev-vdW-DF2 was 30% off, mostly too low, and misses). Without Au and Ag r²SCAN+rVV10's error is 32%, which would miss. The 31 on bare oxides and graphite were 18% off, which passes (rev-vdW-DF2 was 29% off, and misses). The 20 prefactors of desorption were 1.5 decades off, mostly too high, which only just passes, but is no better than guessing one value for all. The 16 free-energy barriers to a first reaction on metals were 26% off, mostly too low, which misses (rev-vdW-DF2 was 26% off, mostly too low, and misses). The 14 free-energy barriers to a layer's decomposition on metals were 51% off, mostly too high, which misses, and is no better than guessing one value for all (rev-vdW-DF2 was 50% off, and misses). The worst was four times too high, in a perfect layer that left its fragments no free site, and 3 more layers gave no value. The 10 chances that a precursor reacts at a collision were 4.2 decades off, too high in 8, which misses, and is no better than guessing one value for all (rev-vdW-DF2 was 4.0 decades off, too high in 8, and misses). About half of those references are our estimates from the dose that saturates a face, whereas the calculation is for its best site. The 12 chances that H₂ or CH₄ reacts at a collision with a metal were 1.6 decades off, too high in 12, which passes (rev-vdW-DF2 was 1.0 decades off, too high in 10, and passes). The 43 full layers' densities were 27% off, which misses. On metals the outcome was right for 42 of 43 molecules that react on heating, and 18 of 27 that leave whole, which misses. Another 5 of its slowest cases hadn't ended. No rate was checked for a precursor of Mo, Ru or Hf, on a native oxide, or for any precursor on a layer. The SiO₂ slab isn't in its lowest form. The values here count from the slab as it was prepared, unless they say otherwise.", "definitions": "Energies are electronic ones, in eV, with no zero-point term. A binding energy, a top and a reaction energy count from the surface and the molecule apart, and are negative where they lie lower. A reaction's top is its highest saddle, or what stands in for one, and its products may lie higher still. Its barrier is that top above the whole molecule's bound state, as it's given. No barrier was searched between that state and the gas or a path's start, so the desorption barrier is taken as the binding's size. A reaction's values are those of the site where its path was followed, and its product may lie lower at another. A table of the fastest reaction's rates takes each method's own fastest at each temperature. A star marks what is bound to the surface, and ·H a molecule or ligand that has taken up a hydrogen.", "rates": {"about": "Rates are by transition-state theory, from each named method's energies on r²SCAN+rVV10's structures, with a value for each temperature. The spread is the range of the methods' logarithms. rev-vdW-DF2 and optB88-vdW are close kin, so their agreement shows little. Gases are ideal, with their translation, rigid rotation, symmetry number and spin. Calculated vibrations are r²SCAN+rVV10's harmonic ones, of the whole molecule and of the surface's light atoms that it engages. A small imaginary one counts as real, and any under 50 cm⁻¹ is raised to that. Estimated vibrations come from a rule of ours, which turns a gas's rigid motions into soft vibrations and is fitted to calculated ones, so their prefactors are only typical ones. On 919 calculated states, most of them outside that fit, it misses the free energy's thermal part by 12% on average (about 13-fold in a rate at 280 °C), and by far more with bulky ligands, so it's shifted to match a like calculated state where there is one. Every site is taken to cover 0.2 nm², to match the calculated one, to ignore its neighbours and to trap each molecule that strikes it while it's empty. Desorption follows from that by detailed balance. “At once” marks a constant over kT/h, about 10¹³ s⁻¹, where this theory fails and no spread is given. A reaction's rate is how fast an unreacted site is converted for good, if that were its only reaction. A product can fall back until its by-product leaves, or until a further step uses it up, which is assumed to take a second. Only the time that a site spends unreacted is counted, so a rate can exceed that step's. The rate includes the wait for a molecule, so it can't exceed the collisions, and methods that all reach that limit may still differ on the barrier. Tunnelling, other conformers and a weakly bound molecule's free gliding are left out, so the spread isn't the whole error. These are single steps on an ideal face, and not rates of growth.", "celsius": [150, 250, 350], "pressures_Pa": {"precursor": 10}}, "surfaces": {"TiN(100)": {"is": "bare TiN(100)", "work_function_eV": {"r²SCAN+rVV10": 2.79}}, "SiO₂": {"is": "amorphous SiO₂ with 4.1 OH per nm²", "note": "This is one patch of 1.5 nm² of one glass, whose sites differ from each other and from other patches'. It has strained small rings, and hollows about 5 Å deep.", "its_form_here": "These are the values of another form of the surface, 0.02 eV below the prepared one in r²SCAN+rVV10, to which it relaxed once a molecule was taken off.", "slab's_band_edges_from_the_vacuum_eV": {"r²SCAN+rVV10": {"highest_filled": -7.93, "lowest_empty": -1.73}, "HSE06-D3(BJ)": {"highest_filled": -8.87, "lowest_empty": -1.54}}}}, "precursor_on_the_clean_surfaces": {"TiN(100)": {"cell": "1.16 nm², 104 atoms before the gas, 3×3 k-points and 540 eV", "whole_molecule": {"held_by": "1 bond between its O and the face's Ti", "shortest_distances_Å": {"its O to the face's Ti": 2.4}, "its_most_stretched_bond": "Hf–O, by 6%", "bader_charge_of_the_bound_molecule_e": -0.16, "binding_energy_eV": {"r²SCAN+rVV10": -1.41, "rev-vdW-DF2": -1.05, "optB88-vdW": -1.34, "spread": "0.36 eV (26%)"}, "vibrations": "calculated", "desorption": {"log10_prefactor_per_second_at_250_C": 20.5, "log10_rate_constant_per_second": {"r²SCAN+rVV10": [4.7, 7.7, 9.8], "rev-vdW-DF2": [8.9, 11.1, 12.6], "optB88-vdW": [5.5, 8.4, 10.3], "spread": [4.2, 3.4, 2.8]}}}, "fastest_reaction_by_r²SCAN+rVV10_at_250_C": {"equation": "Hf(MeCp)₂Me(OMe) → Hf(MeCp)₂(OMe)* + Me*", "doubts": ["Some of these results are doubtful; see the notes after them."], "sort": "scission of its Hf–Me bond", "lengths_at_its_top_Å": {"Hf–C, parting": 3.99}, "bader_charge_of_the_gas's_atoms_at_its_end_e": -0.48, "barrier_eV": {"r²SCAN+rVV10": 0.64, "rev-vdW-DF2": 0.66, "optB88-vdW": 0.66, "spread": "0.02 eV (3%)"}, "top_eV": {"r²SCAN+rVV10": -0.77, "rev-vdW-DF2": -0.4, "optB88-vdW": -0.68, "spread": "0.37 eV (48%)"}, "reaction_energy_eV": {"r²SCAN+rVV10": -1.69, "rev-vdW-DF2": -1.25, "optB88-vdW": -1.55, "spread": "0.44 eV (26%)"}, "vibrations": "calculated", "log10_prefactor_per_second_at_250_C": 12.5, "notes_on_the_results": {"doubts": ["By r²SCAN+rVV10 at 250 °C its product mostly falls back, so its rate rests on the assumed further step, and would be higher if that is quicker.", "One of its bonds parts where no saddle was located, so its saddle is that of another stage.", "On its path the molecule comes near its periodic image, so the values include that contact."]}}, "log10_rate_of_the_fastest_reaction_per_site_per_second": {"r²SCAN+rVV10": [2.2, -1.4, -3.9], "rev-vdW-DF2": [-2.9, -5.6, -7.4], "optB88-vdW": [0.7, -2.7, -5.0], "spread": [5.1, 4.2, 3.5]}, "other_reactions": [{"equation": "Hf(MeCp)₂Me(OMe) → Hf(MeCp)₂Me* + OMe*", "doubts": ["Some of these results are doubtful; see the notes after them."], "r²SCAN+rVV10": {"top_eV": -0.42, "reaction_energy_eV": -1.31}, "notes_on_the_results": {"doubts": ["At 250 °C its product mostly falls back.", "Its reaction energy is that of a lower form of the product, to which no way was calculated."]}}, {"equation": "Hf(MeCp)₂Me(OMe) → C₁₄H₁₉HfO* + H*, by C–H scission, with the H going to the face's N", "r²SCAN+rVV10": {"top_eV": -0.38, "reaction_energy_eV": -0.57}, "notes_on_the_results": {"doubts": ["At 250 °C its product mostly falls back."]}}]}, "SiO₂": {"cell": "1.45 nm², 101 atoms before the gas, 1×1 k-points and 540 eV", "whole_molecule": {"held_by": "1 hydrogen bond between its O and the face's H", "shortest_distances_Å": {"its O to the face's H": 1.56}, "its_most_stretched_bond": "Hf–O, by 4%", "bader_charge_of_the_bound_molecule_e": 0.09, "binding_energy_eV": {"r²SCAN+rVV10": -1.55, "rev-vdW-DF2": -1.45, "optB88-vdW": -1.84, "HSE06-D3(BJ)": -1.7, "ωB97M-V": -1.61, "spread": "0.39 eV (25%)"}, "vibrations": "calculated", "desorption": {"log10_prefactor_per_second_at_250_C": 20.0, "log10_rate_constant_per_second": {"r²SCAN+rVV10": [2.6, 6.0, 8.2], "rev-vdW-DF2": [3.8, 6.9, 9.0], "optB88-vdW": [-0.9, 3.1, 5.8], "HSE06-D3(BJ)": [0.8, 4.5, 6.9], "ωB97M-V": [1.9, 5.4, 7.7], "spread": [4.7, 3.8, 3.2]}}}, "fastest_reaction_by_r²SCAN+rVV10_at_250_C": {"equation": "O–H* + Hf(MeCp)₂Me(OMe) → O–Hf(MeCp)₂(OMe)* + CH₄", "doubts": ["Some of these results are doubtful; see the notes after them."], "sort": "exchange of its Me with the face's O–H", "lengths_at_its_top_Å": {"O–H, parting": 1.29, "Hf–C, parting": 2.41, "H–C, forming": 1.38, "Hf–O, forming": 3.57}, "barrier_eV": {"r²SCAN+rVV10": 0.81, "rev-vdW-DF2": 0.73, "optB88-vdW": 0.78, "HSE06-D3(BJ)": 0.91, "ωB97M-V": 1.0, "spread": "0.27 eV (33%)"}, "top_eV": {"r²SCAN+rVV10": -0.73, "rev-vdW-DF2": -0.72, "optB88-vdW": -1.06, "HSE06-D3(BJ)": -0.8, "ωB97M-V": -0.61, "spread": "0.45 eV (62%)"}, "reaction_energy_with_the_by_product_in_the_gas_eV": {"r²SCAN+rVV10": -2.88, "rev-vdW-DF2": -2.74, "optB88-vdW": -3.15, "HSE06-D3(BJ)": -2.94, "ωB97M-V": -2.95, "spread": "0.41 eV (14%)"}, "desorption_barrier_of_the_by_product_eV": "The products lie under 0.1 eV higher apart than where the path ended, which may be a strained state.", "vibrations": "calculated and estimated", "log10_prefactor_per_second_at_250_C": 12.4, "notes_on_the_results": {"doubts": ["Another proposed path, which might be lower, came to nothing in DFT."]}}, "log10_rate_of_the_fastest_reaction_per_site_per_second": {"r²SCAN+rVV10": [3.4, 3.3, 2.2], "rev-vdW-DF2": [3.9, 3.1, 2.1], "optB88-vdW": [3.7, 4.1, 4.0], "HSE06-D3(BJ)": [2.4, 3.6, 2.7], "ωB97M-V": [2.5, 2.9, 1.7], "spread": [1.5, 1.2, 2.3]}, "other_reactions": [{"equation": "O–H* + Hf(MeCp)₂Me(OMe) → O–Hf(MeCp)₂Me* + MeOH", "r²SCAN+rVV10": {"top_eV": -0.81, "reaction_energy_with_the_by_product_in_the_gas_eV": -1.07}}]}}, "comparison": {"about": "These are calculated steps on ideal slabs, and no forecast of whether or where a film grows, even where the methods agree. A rule that we built on such steps called 22 of 50 published cases of selective deposition rightly (44%), where always saying “no selectivity” gets 25. What follows comes from the same states as the rates above. The precursor's uptake is how often an empty site gains it for at least a second. Where the bound molecule stays that long, every collision is assumed to count, less any that a calculated saddle before that state turns back. Otherwise it's the collisions times the chance of its likeliest reaction that leaves its central atom there. It has a range where a product can fall back or carry that atom off, or where the whole molecule, if it ignored its neighbours, would fill most sites but leaves within a second, as the further step that uses that state up takes a second or no time. Where r²SCAN+rVV10 has a by-product leave within that second, its calculated exit is the further step, and gives no range.", "log10_of_the_precursor's_uptake_on_TiN(100)_over_that_on_SiO₂": {"r²SCAN+rVV10": ["-1.7 to -0.1", "-4.6 to -0.5", "-6.1 to -0.5"], "rev-vdW-DF2": ["-6.9 to -4.0", "-8.8 to -3.9", "-9.5 to -3.4"], "optB88-vdW": ["-3.4 to -0.8", "-6.8 to -2.1", "-9.0 to -3.0"], "spread": [5.2, 4.2, 3.4]}, "at_250_C": "By r²SCAN+rVV10, on TiN(100) the precursor is taken up by reacting (Hf(MeCp)₂Me(OMe) → Hf(MeCp)₂(OMe)* + Me*), at about 10^-1 s⁻¹, or at about 10^3 s⁻¹ if that product, which can fall back, is used up at once. On TiN(100) part of that reaction's way has no calculated top, so the rate may be too high. On SiO₂ the precursor is taken up by reacting (O–H* + Hf(MeCp)₂Me(OMe) → O–Hf(MeCp)₂(OMe)* + CH₄), at about 10^3 s⁻¹. Its calculated uptake is left undecided between the two by r²SCAN+rVV10, but at least tenfold faster on SiO₂ by rev-vdW-DF2 and optB88-vdW."}, "run_times": {"about": "Measured hours of all the calculations that this pair draws on, most of which other records share. A card is a GPU.", "programs": ["dft", "dft", "PET-MAD-S 1.6.0", "simple-dftd3 1.7"], "r²SCAN+rVV10": {"core_hours": 800.06}, "rev-vdW-DF2": {"core_hours": 46.58}, "optB88-vdW": {"core_hours": 63.52}, "HSE06-D3(BJ)": {"core_hours": 0.08, "card_hours": 0.05}, "ωB97M-V": {"core_hours": 0.22, "card_hours": 0.12}, "searches, and other runs": {"core_hours": 173.94, "card_hours": 0.1}}}